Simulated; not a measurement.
{"formula": "RbCaVS4", "space_group": "P2_1/m", "property": "relaxed structure and formation energy", "method": {"name": "r²SCAN+rVV10", "program": "dft"}, "notes": ["A learned potential took the relaxation's first steps, and DFT finished it. No distortion of lower symmetry was looked for, except any that an order of spins or orbitals brings, so the crystal may be unstable against one.", "The hull is built from a list of measured and predicted phases of these elements, in the same method. Most of those were relaxed by a learned potential and then loosely by DFT, which in a few left the potential's cell as it was.", "In our tests the cohesive energies of 22 transition metals missed by 0.4 eV per atom on average, and a compound carries its elements' errors in proportion.", "A label such as S1 counts that element's sites, in the structure's order.", "The formation energy is relative to bcc Rb, fcc Ca, bcc V and orthorhombic S₈.", "Our list of phases has no other structure of this formula, so none was compared.", "The gap in r²SCAN+rVV10 is typically 20 to 30% too narrow, by our tests."], "values": {"formation_energy_eV_per_atom": -1.549, "energy_above_hull_meV_per_atom": 4, "cohesive_energy_eV_per_atom": 4.45, "band_gap_eV": 1.6, "gap_is_direct": false, "least_direct_gap_eV": 1.66, "density_g_per_cm3": 2.78, "volume_Å3_per_atom": 26.0, "magnetic_order": "none", "dimensions_of_bonding": 3, "is_polar": false, "nearest_neighbours_Å": {"V–S": 2.12, "Ca–S": 2.84, "Rb–S": 3.29}, "neighbours": {"Rb": "8 S at 3.29 to 3.48 Å", "Ca": "8 S (6 at 2.84 to 2.95 and 2 at 3.50 Å) and 2 V at 3.39 and 3.46 Å [1 more S at 3.89 Å]", "V": "4 S (1 at 2.12, 1 at 2.14 and 2 at 2.15 Å) [VS₄ tetrahedron, angles 104 to 112°]", "S1": "1 V at 2.12 Å, 3 Ca (1 at 2.84 and 2 at 3.50 Å) and 1 Rb at 3.29 Å", "S2": "1 V at 2.14 Å, 1 Ca at 2.87 Å and 3 Rb (1 at 3.39 and 2 at 3.48 Å)", "S3": "1 V at 2.15 Å, 2 Ca at 2.89 and 2.95 Å and 2 Rb at 3.45 and 3.46 Å"}, "shortest_distances_of_other_pairs_Å": {"Rb–V": 3.86}, "lowest_mixture_of_other_formulas": [{"formula": "Rb3VS4", "space_group": "Pnma", "share_of_atoms": 0.381, "formation_energy_eV_per_atom": -1.405, "structure_is_from": "the Materials Project"}, {"formula": "CaS", "space_group": "Fm-3m", "share_of_atoms": 0.286, "formation_energy_eV_per_atom": -2.485, "structure_is_from": "the Materials Project"}, {"formula": "VS4", "space_group": "C2/c", "share_of_atoms": 0.179, "formation_energy_eV_per_atom": -0.661, "structure_is_from": "the Materials Project"}, {"formula": "V5S8", "space_group": "C2/m", "share_of_atoms": 0.155, "formation_energy_eV_per_atom": -1.218, "structure_is_from": "the Materials Project"}], "energy_above_that_mixture_meV_per_atom": 4}, "structure": {"cell": {"a": 6.468, "b": 6.655, "c": 8.918, "beta": 108.51}, "sites": [["Rb", "2e", 0.2257, 0.25, 0.4334], ["Ca", "2e", 0.2713, 0.25, 0.9542], ["V", "2e", 0.7077, 0.25, 0.8223], ["S", "2e", 0.9035, 0.25, 0.0637], ["S", "2e", 0.9054, 0.25, 0.67], ["S", "4f", 0.5086, 0.0036, 0.2196]], "relaxed_in": "r²SCAN+rVV10", "before_relaxation": {"source": "a calculated one from the Alexandria database", "space_group": "P2_1/m", "cell": {"a": 6.576, "b": 6.787, "c": 9.079, "beta": 107.74}, "sites": [["Rb", "2e", 0.2293, 0.25, 0.4344], ["Ca", "2e", 0.2733, 0.25, 0.9548], ["V", "2e", 0.7152, 0.25, 0.828], ["S", "2e", 0.9074, 0.25, 0.0643], ["S", "2e", 0.9135, 0.25, 0.6775], ["S", "4f", 0.4989, 0.0009, 0.2128]]}}, "notes_on_the_results": {"notes": ["Through its 8 S, Ca shares edges with 4 Ca and 4 V, and corners with 2 Ca. Through its 4 S, V shares edges with 4 Ca. That count leaves out Rb.", "The relaxed crystal is itself among the listed phases, one from Alexandria.", "No moments survive from a start with parallel spins.", "The band gap is indirect, from a point near k = (0.36, 0, −0.63) to Γ. The least direct gap lies at Γ. Here k is in the reciprocal axes of the conventional cell."], "on_the_method": {"known_error": "On compounds with a large volume per atom in our tests, it missed measured formation enthalpies by 0.06 eV per atom and volumes by 1.7% on average. Its competing phases and elements may have used any of our builds. Put on one zero, their energies agreed within 0.13 meV per atom in nine of ten, but about one magnetic run in fifty ended in another state."}}, "run_times": {"relaxation_and_ground_state": ["The learned potential PET-OMat, first guess at the structure, which DFT may not use (14 atoms): 9 s on 4 vCPUs (AMD EPYC).", "r²SCAN+rVV10 single point (14 atoms, 24 k-points, spin-polarised): 21 s on 4 vCPUs (Intel Xeon).", "r²SCAN+rVV10 single point (14 atoms, 120 k-points): 8 s on 16 vCPUs (AMD EPYC).", "r²SCAN+rVV10 relaxation (14 atoms, 24 k-points, 6 steps): 10 s on 16 vCPUs (AMD EPYC).", "r²SCAN+rVV10 single point with band energies, 2 runs (14 atoms, 24 k-points): 7 s (bands at 25 k-points) and 12 s (bands at 76 k-points) on 16 vCPUs (AMD EPYC).", "r²SCAN+rVV10 single point with band energies (14 atoms, 24 k-points, bands at 10 k-points): 13 s on 4 vCPUs (Intel Xeon).", "Together these used 13 vCPU-minutes."]}}